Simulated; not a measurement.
{"conductor": "Rh (fcc)", "boundary": "Σ9 (114)[1-10] symmetric tilt boundary", "disorientation_deg": 38.9, "guest": "Mg", "series": ["The resistance that guests add to the Σ9 (114)[1-10] symmetric tilt boundary of Rh (fcc)", "The resistance that Mg adds to conductors' grain boundaries"], "method": "Landauer transmission at zero bias between two semi-infinite perfect crystals, from plane-wave PAW DFT in our DFT code, in r²SCAN, PBEsol and LAK (the meta-GGA of Lebeda, Aschebrock and Kümmel), all on one structure. The junction's potential comes from a slab of 120 atoms, with about 15 Å or more of each crystal, k-points that span 38 Å or more, a Gaussian smearing of 0.1 eV and no search for lower electronic states. Each crystal's potential comes from a bulk run of its own. The plane waves fade out smoothly around 450 eV in r²SCAN, 360 eV in PBEsol and 570 eV in LAK. The conductance per area, G, is averaged over the electrons' energies at 300 K, with the atoms at rest, and is summed over 496 inequivalent k-points in r²SCAN, which the program refined. With G₁ and G₂ the perfect crystals' ballistic conductances, the specific resistance is 1/G − (1/G₁ + 1/G₂)/2, a formula that takes the arriving electrons' directions to be randomised. 1 fΩ m² is 10⁻¹⁵ Ω m². Those sizes and methods are of the cell with 3.26 guests per nm². The clean boundary has the same cutoffs, in its own repeat.", "structure_found_by": "The clean boundary is flat, ordered and at 0 K. 1,774 trials on interatomic potentials, ranked by the learned potential PET-MAD, proposed its forms. r²SCAN relaxed the best in a periodic bicrystal, whose boundaries are about 12 Å apart, and this is the lowest that ended soundly, or the simplest that ties with it. It was then set between two perfect crystals at r²SCAN's lattice, which were held at the offset of that bicrystal's grains, and r²SCAN relaxed the 24 Å between them again, in a slab with about 7 Å or more of each. At 0.82 guests per nm², a learned potential proposed the guest's sites, r²SCAN relaxed 7 of them, and the lowest sound one was taken. Each denser cell starts from that site in a smaller repeat, with no new search, so it needn't be the lowest form at its coverage, and whether it would form wasn't calculated. Every cell was relaxed as a bicrystal with guests at one of its two boundaries, whose grains could part and slide, and then between perfect crystals as the clean one was. The guests are an ordered array, and not a random one. The dilute guest had no moment over 0.1 μB, so no cell has spin.", "tests": "On 15 ordered grain boundaries in 11 conductors, 25 Å of each crystal in the slab changed the resistance by at most 0.5%. Relaxing a region about 10 Å thicker around each of those boundaries changed its resistance by at most 2%. As a second code, SIESTA with TBtrans repeated 200 of our smaller ordered boundaries in PBEsol, on the same structures and by the same formula. Of those, 95 had a guest, and 183 were drawn at random. It gave no result on 2 more. Our DFT code's whole resistance differed from SIESTA's by a median 1.3%, and by at most 20%. In seven null tests, in which the guest was the host's own atom in a shaken supercell, the resistance came within 1.5% of the clean boundary's, and our margin for a real change is twice that. Without the refined run, what the guests add in the main method moved by a median 0.2% of the clean boundary's resistance, and by at most 3%, in 51 cells of 19 cases. A null test at copper's coherent twin was then 3.6% off, so without that run the margin is 7% at a boundary that reflects under a tenth.", "lab_check": "We found no usable measurement of what a known amount of an impurity adds to a boundary's resistance. On elemental metals' clean boundaries this method missed its lab check, as in earlier studies, since real polycrystals resisted up to several times as much.", "the_dilute_site": {"about": "In r²SCAN, PBEsol and RPBE, on r²SCAN's structures, scaled to each method's lattice, at a fixed length and at 0 K. A negative energy favours the boundary over the guest's lowest site in the bulk. In 20 tests, twice the area moved such an energy by about 0.04 eV on average (3 to 6% of the mean size), and by 0.2 eV at most. The lab check above isn't of these energies.", "sort": "in place of Rh", "distance_from_the_boundary's_plane_A": 2.19, "segregation_energy_eV": {"r²SCAN": -0.66, "PBEsol": -0.7, "RPBE": -0.63}}, "by_coverage": [{"guests_per_nm2": 0.82, "guests'_spacing_along_their_rows_and_between_those_A": [10.7, 11.3], "doubts": ["Some of these results are doubtful; see the notes after them."], "results": {"r²SCAN": {"specific_resistance_fOhm_m2": 0.458, "conductance_per_fOhm_m2": 1.137, "perfect_crystal's_ballistic_conductance_per_fOhm_m2": 2.37, "percent_of_channels_reflected": 52.1, "program's_estimate_of_the_k_sum's_error_in_the_conductance_percent": 0.8}, "PBEsol": {"specific_resistance_fOhm_m2": 0.469, "conductance_per_fOhm_m2": 1.119, "perfect_crystal's_ballistic_conductance_per_fOhm_m2": 2.36, "percent_of_channels_reflected": 52.5, "program's_estimate_of_the_k_sum's_error_in_the_conductance_percent": 0.8}, "LAK": {"specific_resistance_fOhm_m2": 0.446, "conductance_per_fOhm_m2": 1.157, "perfect_crystal's_ballistic_conductance_per_fOhm_m2": 2.39, "percent_of_channels_reflected": 51.6, "program's_estimate_of_the_k_sum's_error_in_the_conductance_percent": 0.8}}, "clean_boundary's_specific_resistance_fOhm_m2": {"r²SCAN": 0.41, "PBEsol": 0.419, "LAK": 0.399}, "added_resistance_fOhm_m2": {"r²SCAN": 0.049, "PBEsol": 0.051, "LAK": 0.047}, "added_as_percent_of_the_clean": {"r²SCAN": 12, "PBEsol": 12, "LAK": 12}, "agreement": "All 3 methods with a value have it raise the resistance, by 12%.", "in_r²SCAN": {"guest's_neighbours_within_1.25_times_its_shortest_bonds_A": {"Rh": [2.71, 2.71, 2.8, 2.81, 2.83, 2.83, 2.84, 2.84, 2.9, 2.9, 2.9, 2.9, 2.95]}, "widening_over_the_clean_boundary_A": 0.02, "grains'_slide_from_the_start_A": 0.01, "largest_change_in_a_distance_under_3.5_A_from_the_start_A": 0.01, "guest's_Bader_charge_e": 1.62}, "notes_on_the_results": {"doubts": ["In r²SCAN and PBEsol and LAK this cell or the clean one lacks the second, refined self-consistent run, so their difference is less sure."]}}, {"guests_per_nm2": 3.26, "guests'_spacing_along_their_rows_and_between_those_A": [2.7, 11.4], "doubts": ["Some of these results are doubtful; see the notes after them."], "results": {"r²SCAN": {"specific_resistance_fOhm_m2": 0.607, "conductance_per_fOhm_m2": 0.9719, "perfect_crystal's_ballistic_conductance_per_fOhm_m2": 2.37, "percent_of_channels_reflected": 59.0, "program's_estimate_of_the_k_sum's_error_in_the_conductance_percent": 0.9}, "PBEsol": {"specific_resistance_fOhm_m2": 0.616, "conductance_per_fOhm_m2": 0.9608, "perfect_crystal's_ballistic_conductance_per_fOhm_m2": 2.36, "percent_of_channels_reflected": 59.2, "program's_estimate_of_the_k_sum's_error_in_the_conductance_percent": 0.9}, "LAK": {"specific_resistance_fOhm_m2": 0.592, "conductance_per_fOhm_m2": 0.9898, "perfect_crystal's_ballistic_conductance_per_fOhm_m2": 2.39, "percent_of_channels_reflected": 58.6, "program's_estimate_of_the_k_sum's_error_in_the_conductance_percent": 0.9}}, "clean_boundary's_specific_resistance_fOhm_m2": {"r²SCAN": 0.41, "PBEsol": 0.419, "LAK": 0.399}, "added_resistance_fOhm_m2": {"r²SCAN": 0.197, "PBEsol": 0.198, "LAK": 0.193}, "added_as_percent_of_the_clean": {"r²SCAN": 48, "PBEsol": 47, "LAK": 48}, "agreement": "All 3 methods with a value have it raise the resistance, by 47% to 48%.", "in_r²SCAN": {"guest's_neighbours_within_1.25_times_its_shortest_bonds_A": {"Mg": [2.69, 2.69], "Rh": [2.75, 2.76, 2.87, 2.88, 2.89, 2.89, 2.91, 2.94, 2.94, 3.0, 3.0]}, "widening_over_the_clean_boundary_A": 0.09, "grains'_slide_from_the_start_A": 0.09, "largest_change_in_a_distance_under_3.5_A_from_the_start_A": 0.25, "guest's_Bader_charge_e": 1.59}, "notes_on_the_results": {"doubts": ["In r²SCAN and PBEsol and LAK this cell or the clean one lacks the second, refined self-consistent run, so their difference is less sure."]}}], "the_boundary": {"about": "In r²SCAN, for the clean boundary in the periodic bicrystal. A bond joins atoms within 3.24 Å. An atom is disturbed if its neighbours lie, as a root mean square, over a tenth of the shortest bond from their places in either grain.", "lattice_constants_A": [3.801, 3.801, 3.801], "energy_J_m2": 1.258, "excess_volume_A3_per_A2": 0.16, "repeat's_area_A2": 30.6, "the_boundary's_plane_is": "a glide plane", "disturbed_atoms_per_nm2": 45.7, "net_bonds_missing_per_nm2": 6.5, "shortest_distances_A": {"bicrystal": {"Rh–Rh": 2.57}, "bulk": {"Rh–Rh": 2.69}}}, "structure_at_3.26_guests_per_nm2": {"guest's_place_among_the_atoms_between_counted_from_0": 22, "repeat_in_the_plane_A": [[2.6874, 0.0, 0.0], [0.0, 11.4019, 0.0]], "lower_crystal": {"fills_the_heights_below_A": 0.077, "vectors_A": [[-2.6874, 0.0, 0.0], [0.0, -11.4019, 0.0], [1.3437, -4.4341, 0.4479]], "atoms_A": [["Rh", 2.016, 2.856, 6.124]]}, "atoms_between_A": [["Rh", 0.672, 3.488, 0.295], ["Rh", 2.016, 10.456, 0.764], ["Rh", 0.672, 6.022, 1.186], ["Rh", 2.016, 1.59, 1.643], ["Rh", 0.672, 8.558, 2.1], ["Rh", 2.016, 4.118, 2.523], ["Rh", 0.672, 11.101, 3.011], ["Rh", 2.016, 6.652, 3.417], ["Rh", 0.672, 2.228, 3.886], ["Rh", 2.016, 9.197, 4.347], ["Rh", 0.672, 4.743, 4.752], ["Rh", 2.016, 0.328, 5.244], ["Rh", 0.672, 7.282, 5.639], ["Rh", 2.016, 2.837, 6.151], ["Rh", 0.672, 9.862, 6.602], ["Rh", 2.016, 5.381, 6.961], ["Rh", 0.672, 0.963, 7.534], ["Rh", 2.016, 7.942, 7.849], ["Rh", 0.673, 3.433, 8.363], ["Rh", 2.016, 10.48, 8.891], ["Rh", 0.672, 6.038, 9.092], ["Rh", 0.672, 8.477, 10.083], ["Mg", 2.016, 1.563, 10.083], ["Rh", 2.016, 4.281, 10.5], ["Rh", 0.673, 10.7, 11.281], ["Rh", 0.673, 6.373, 11.609], ["Rh", 0.673, 3.024, 12.33], ["Rh", 2.016, 8.476, 12.442], ["Rh", 2.016, 0.819, 12.899], ["Rh", 2.016, 5.25, 13.494], ["Rh", 0.673, 10.122, 13.99], ["Rh", 2.016, 2.891, 14.574], ["Rh", 0.673, 7.378, 14.672], ["Rh", 2.016, 0.447, 15.471], ["Rh", 0.673, 4.854, 15.777], ["Rh", 2.016, 9.247, 16.156], ["Rh", 0.673, 2.33, 16.769], ["Rh", 2.016, 6.757, 17.033], ["Rh", 0.673, 11.151, 17.599], ["Rh", 2.016, 4.24, 18.043], ["Rh", 0.673, 8.638, 18.427], ["Rh", 2.016, 1.668, 18.959], ["Rh", 0.673, 6.138, 19.329], ["Rh", 2.016, 10.537, 19.82], ["Rh", 0.673, 3.584, 20.266], ["Rh", 2.016, 8.02, 20.686], ["Rh", 0.672, 1.036, 21.176], ["Rh", 2.016, 5.489, 21.584], ["Rh", 0.673, 9.908, 22.058], ["Rh", 2.016, 2.945, 22.498], ["Rh", 0.672, 7.381, 22.936], ["Rh", 2.016, 0.408, 23.404], ["Rh", 0.672, 4.845, 23.83], ["Rh", 2.016, 9.275, 24.289]], "upper_crystal": {"fills_the_heights_above_A": 24.512, "vectors_A": [[2.6874, 0.0, 0.0], [0.0, 11.4019, 0.0], [-1.3437, 4.4341, 0.4479]], "atoms_A": [["Rh", 0.672, 8.642, 18.465]]}}, "run_times": ["r²SCAN relaxation between two leads, in our DFT code (86 atoms): 10 s on one H200.", "r²SCAN relaxation of a bicrystal and its third vector, in our DFT code, 2 runs (216 atoms): 97 to 238 s each on 32 vCPUs (AMD EPYC).", "r²SCAN relaxation between two leads, in our DFT code, in which at least one calculation stopped for want of memory: 732 s on 32 vCPUs (AMD EPYC 9755).", "r²SCAN relaxation between two leads, in our DFT code (344 atoms): 47 s on one H100.", "r²SCAN transmission in our DFT code (480 atoms): 1,236 s on one H100.", "PBEsol transmission in our DFT code (480 atoms): 1,169 s on one H100.", "LAK transmission in our DFT code (480 atoms): 3,723 s on one H100.", "r²SCAN transmission in our DFT code, 2 runs (120 atoms): 892 to 935 s each on 32 vCPUs (AMD EPYC, AMD EPYC 9755).", "PBEsol transmission in our DFT code, 2 runs (120 atoms): 817 to 1,096 s each on 32 vCPUs (AMD EPYC, AMD EPYC 9755).", "LAK transmission in our DFT code, 2 runs (120 atoms): 1,107 to 1,144 s each on 32 vCPUs (AMD EPYC, AMD EPYC 9755).", "r²SCAN relaxation of a bicrystal and its third vector, in our DFT code, 2 runs (54 atoms): 46 to 105 s each on 16 vCPUs (AMD EPYC 9755, Intel Xeon).", "r²SCAN relaxation between two leads, in our DFT code (86 atoms): 135 s on 32 vCPUs (AMD EPYC)."]}